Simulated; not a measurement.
{"formula": "Cr2B", "space_group": "Fddd", "property": "a calculation that gave no result", "of": {"calculation": "the phonons' Boltzmann equation", "settings": {"functional": "r2SCAN", "temperature": 300, "grain": 100}}, "method": {"name": "the phonons' Boltzmann equation, for the crystal as relaxed in r²SCAN", "program": "dft"}, "notes": ["Those differ slightly, which adds to the error of any difference between the runs, and can by itself fail a check.", "The remaining notes are on the crystal's structure and ground state.", "r²SCAN puts the magnetic metals Cr, Fe and Co too low in energy beside many of their compounds, so one that has been made can seem unstable, most of all where that element is among its competing phases.", "r²SCAN can give a metal moments that are too large, or that the real one lacks, and can choose the wrong order."], "caution": "The crystal's structure or ground state is in some doubt; see the notes after the results.", "structure": {"origin_choice": 2, "cell": {"a": 4.228, "b": 7.338, "c": 14.582}, "sites": [["Cr", "16f", 0.125, 0.2908, 0.125], ["Cr", "16g", 0.125, 0.125, 0.5412], ["B", "16g", 0.125, 0.125, 0.2505]], "relaxed_in": "r²SCAN", "starting_structure": "a calculated one from the Materials Project"}, "ground_state": {"method": "r²SCAN", "program": "dft", "energy_above_hull_meV_per_atom": 58, "magnetic_order": "antiferromagnetic"}, "notes_on_the_results": {"notes": ["The conductivity isn't settled, since in 2 of the first 2 pairs of displaced supercells the electrons settled with other magnetic moments than the crystal's at rest. The supercells have other k-points and another smearing than the ground state, which can change a metal's moments too.", "The remaining notes are on the crystal's structure and ground state.", "In its magnetic order, a distortion shifts atoms by up to 0.02 Å, which is averaged out in the structure that is given."]}, "run_times": {"this_calculation": ["Drawing of randomly displaced supercells: 1 s on 4 vCPUs (AMD EPYC).", "r²SCAN single point, with its SCF unconverged, 2 runs (60 atoms, 48 k-points, spin-polarised): 27 to 31 min each on 16 vCPUs (AMD EPYC).", "r²SCAN single point, 2 runs (60 atoms, 48 k-points, spin-polarised): 27 to 39 min each on 32 vCPUs (Intel Xeon).", "r²SCAN single point (36 atoms, 54 k-points, spin-polarised): 19 min on 16 vCPUs (AMD EPYC).", "r²SCAN single point (36 atoms, 54 k-points, spin-polarised): 82 s on 16 vCPUs (AMD EPYC).", "Together these used 56 vCPU-hours."]}}